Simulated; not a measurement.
{"molecule": "Ru(EtCp)Et", "what": "How ethyl(ethylcyclopentadienyl)ruthenium ionises, takes up an electron and breaks into ions, in the gas", "formula": "C9H14Ru", "ligands": {"EtCp": "ethylcyclopentadienyl", "Et": "ethyl"}, "about": "Each species is calculated as one molecule in vacuum, in its lowest form found. Molecules are chosen to fill series, and some have never been made.", "note": "Ru(EtCp)Et has 1 further Ru–C contact at a bonding distance (2.30 Å) and 1 further Ru–H contact at a bonding distance (1.82 Å).", "series": ["The ions of Ru(EtCp)X, in the gas", "The ions of Ru(EtCp)Et(CO)ₙ, in the gas", "Ions by the loss of EtCp from Ru(EtCp)X, in the gas", "Ions by the loss of EtCp from Ru(EtCp)Et(CO)ₙ, in the gas", "Ions by the loss of X from Ru(EtCp)X, in the gas", "Ions by the loss of Et from Ru(EtCp)Et(CO)ₙ, in the gas"], "method": {"program": "PySCF 2.15.1, with density fitting. Our own code converges most of its orbitals, by direct minimisation, moves the atoms, and does some of its sums in a faster order.", "structures": "Relaxed in ωB97X-D3(BJ) and def2-TZVP (def2-SVP on C and H past 12 atoms), with core potentials beyond Kr, and with diffuse s and p functions for an anion. Differences of its forces gave the harmonic vibrations. Hirshfeld's charges and spins rest on spherical, spin-restricted Hartree–Fock atoms in their ground configurations, with fractional fillings.", "search": "A neutral's shapes, conformers and spins were searched with the learned potential OrbMol-v2, and then with DFT. Each ion was relaxed in its likely spins, first in def2-SVP, from the neutral's structure, from forms that the potential proposed and, with up to 8 atoms, from stretched and bent ones. It's the lowest form that any start reached, even if its bonds changed. Other isomers weren't searched for, and may lie lower.", "energies": "Differences of single points on those structures, with all electrons and scalar relativity (X2C), in x2c-TZVPPall with diffuse s, p and d functions (on H, x2c-TZVPall with a diffuse s). Each electronic state is the lowest found in ωB97X-D3(BJ), and the other methods start from it. Open shells are unrestricted, and so is a singlet where that was found to lower it. The main method is ωB97M-V, whose VV10 term is added after convergence, and B2GP-PLYP is a double hybrid. Each species has the spin that is lowest in ωB97M-V, unless all three other functionals put another lower. PBE0, and r²SCAN more so, tend to spread a hole or an extra electron too widely, which makes such ions too stable. An anion counts only if it holds its electron, in ωB97M-V and at its own structure, since the energy of one that doesn't depends on the basis.", "shared_terms": "Every method's value includes the same spin–orbit shift, from two-component X2C with Boettger's screening, in a split-valence basis, with 30% exact and 70% non-collinear Slater exchange, whose spin part is scaled where a transition metal's spin would otherwise change. In tests that scaling itself lowered a state by up to 0.14 eV (2% of an ionisation energy), and which states had it isn't recorded. The shift can also miss much of a degenerate level's lowering, which matters most in small radicals of heavy metals. Adiabatic values and thresholds are for 0 K, with the same unscaled zero-point energies. Vertical ones have none. An affinity is positive where the anion lies below the neutral.", "neutrals_whose_search_was_refined_in_PBE0-D3(BJ)_in_dft": ["EtCp", "Ru(EtCp)", "C2H5"]}, "checks_against_measurements": ["On 24 measured vertical ionisation energies of transition metals' compounds (d⁰ and d¹⁰ halides and oxides, metallocenes and two carbonyls), ωB97M-V is off by a mean of 0.22 eV (2.3%), which passes the limit of 5% that was set beforehand, as do its trends. It had no case like this one, so this counts as unchecked.", "On 23 measured adiabatic ionisation energies of transition metals' compounds (small oxides, carbonyls, Cp compounds and three monofluorides), ωB97M-V is off by a mean of 0.22 eV (2.9%), which passes the limit of 5% that was set beforehand, as do its trends. It had no case like this one, so this counts as unchecked.", "On 36 measured adiabatic electron affinities of transition metals' compounds (mostly oxides and carbonyls, with only two halides), ωB97M-V is off by a mean of 0.20 eV (9.8%), which passes the limit of 12% that was set beforehand, as do its trends. It had no case like this one, so this counts as unchecked.", "On 14 measured vertical detachment energies (two thirds of them of metal halides' closed-shell anions), ωB97M-V is off by a mean of 0.13 eV (2.7%), but that is too few to judge. It gave no value for 1 more. Its mean signed error is -2.0%, and its largest is 0.22 eV. Its differences between related molecules are 17% off, and 5 of the 5 that are clearly not zero have the right sign. The other methods' mean errors are PBE0-D3(BJ) 11.1% on 14, r²SCAN-D4 15.0% on 14, B2GP-PLYP-D3(BJ) 5.4% on 14, CCSD(T) 1.2% on 14.", "On 16 measured thresholds of dissociative ionisation (of halomethanes, three hydrides and three carbonyls), ωB97M-V is off by a mean of 0.25 eV (2.1%), which passes the limit of 3% that was set beforehand, as do its trends. It had no case like this one, so this counts as unchecked.", "Vertical affinities and the other thresholds have no check of their own."], "check_of_the_search": "120 of these molecules, of up to 25 atoms, were drawn at random and calculated again from other starts, with twice the search. Of 63 main-group ones, 59 kept their ionisation energies and adiabatic affinity within 0.05 eV (about 0.5% of an ionisation energy), and in 1 a value changed by over 0.2 eV or only one search found the ion. Of 57 with a transition metal, 54 kept their ionisation energies and adiabatic affinity within 0.05 eV (about 0.5% of an ionisation energy), and in none a value changed by over 0.2 eV or only one search found the ion.", "check_in_a_second_code": "Psi4 1.11 repeated ωB97M-V's single points for 56 small molecules drawn at random, from its own first guess and with no search for the electronic state. Of 99 adiabatic ionisation energies and affinities, 88 agree within 0.02 eV (about 0.2% of an ionisation energy, or 1% of an affinity), and 9 differ by over 0.1 eV. In 8 of those Psi4's total energies are the higher, as they would be if it stopped in a higher state. The median difference is 0.3 meV. ", "doubts": ["Some of these results are doubtful; see the notes after them."], "ionisation": {"vertical_ionisation_energy": {"eV": {"ωB97M-V": 6.72, "PBE0-D3(BJ)": 6.62, "r²SCAN-D4": 6.57, "B2GP-PLYP-D3(BJ)": 6.78}, "agreement": "They agree on its sign, and span 0.21 eV (3% of ωB97M-V's).", "of_which_eV": {"spin–orbit": -0.01}}, "adiabatic_ionisation_energy": {"eV": {"ωB97M-V": 6.39, "PBE0-D3(BJ)": 6.3, "r²SCAN-D4": 6.26, "B2GP-PLYP-D3(BJ)": 6.41}, "agreement": "They agree on its sign, and span 0.15 eV (2% of ωB97M-V's).", "of_which_eV": {"zero-point": 0.03, "spin–orbit": 0.0}}, "the_ion's_relaxation_from_the_neutral's_structure_in_ωB97M-V_eV": -0.37, "the_orbital_that_is_emptied_in_ωB97M-V": {"percent_on": {"Ru 4d": 72, "C 2p": 24}, "rms_radius_Å": 1.5, "without_that_electron_it_is_a": "doublet"}}, "attachment": {"vertical_electron_affinity": {"eV": {"ωB97M-V": 0.06, "PBE0-D3(BJ)": 0.12, "r²SCAN-D4": 0.22, "B2GP-PLYP-D3(BJ)": 0.23}, "agreement": "They agree on its sign, and span 0.17 eV (283% of ωB97M-V's).", "of_which_eV": {"spin–orbit": 0.0}}, "adiabatic_electron_affinity": {"eV": {"ωB97M-V": 0.42, "PBE0-D3(BJ)": 0.4, "r²SCAN-D4": 0.49, "B2GP-PLYP-D3(BJ)": 0.44}, "agreement": "They agree on its sign, and span 0.09 eV (21% of ωB97M-V's).", "of_which_eV": {"zero-point": 0.12, "spin–orbit": 0.0}}, "anion's_vertical_detachment_energy": {"eV": {"ωB97M-V": 0.57, "PBE0-D3(BJ)": 0.59, "r²SCAN-D4": 0.65, "B2GP-PLYP-D3(BJ)": 0.65}, "agreement": "They agree on its sign, and span 0.08 eV (14% of ωB97M-V's).", "of_which_eV": {"spin–orbit": -0.01}}, "the_ion's_relaxation_from_the_neutral's_structure_in_ωB97M-V_eV": -0.24, "the_extra_electron's_orbital_in_the_relaxed_anion_in_ωB97M-V": {"percent_on": {"Ru 4d": 58, "C 2p": 28, "Ru 5s": 5, "beyond the free atoms' filled and partly filled shells": 5}, "rms_radius_Å": 1.9, "without_that_electron_it_is_a": "singlet"}}, "breaking": {"a_threshold_is": "The least energy that an electron has to bring, for two parts at rest in their lowest forms. An ion can appear later than that, since no barrier or rate of breaking is calculated, and attachment happens only at the molecule's resonances, which aren't calculated either. A negative threshold means that the step gives out energy. To break a bond into neutrals or an ion pair, an electron usually has to excite the molecule first, which can take several eV more than the energy given. Only the breaks that are listed were calculated, and another, such as one within a ligand or the loss of H2 or HX, may need less.", "breaks": [{"parts": [{"species": "RuEt", "name": "ethylruthenium", "spins": {"RuEt": "quartet", "RuEt⁺": "triplet", "RuEt⁻": "triplet"}, "in_ωB97M-V_eV": {"adiabatic ionisation energy, to RuEt⁺ (rearranged)": 6.53, "adiabatic electron affinity": 0.68}, "notes": ["RuEt⁺ has 1 new Ru–C contact at a bonding distance (2.28 Å) and 1 new Ru–H contact at a bonding distance (1.75 Å).", "In the search's def2-SVP, the lowest form with the neutral's bonds is a quintet 0.7 eV higher, which may not be a minimum."]}, {"species": "EtCp", "name": "ethylcyclopentadienyl radical", "spins": {"EtCp": "doublet", "EtCp⁺": "triplet", "EtCp⁻": "singlet"}, "in_ωB97M-V_eV": {"adiabatic ionisation energy": 7.92, "adiabatic electron affinity": 1.67}}], "thresholds": [{"bond dissociation energy at 0 K": "Ru(EtCp)Et → RuEt + EtCp", "eV": {"ωB97M-V": 4.26, "PBE0-D3(BJ)": 4.08, "r²SCAN-D4": 4.11, "B2GP-PLYP-D3(BJ)": 4.6}, "agreement": "They agree on its sign, and span 0.52 eV (12% of ωB97M-V's).", "of_which_eV": {"zero-point": -0.15, "spin–orbit": -0.03}}, {"dissociative ionisation": "e⁻ + Ru(EtCp)Et → RuEt⁺ (rearranged) + EtCp + 2 e⁻", "eV": {"ωB97M-V": 10.79, "PBE0-D3(BJ)": 10.78, "r²SCAN-D4": 10.86, "B2GP-PLYP-D3(BJ)": 11.32}, "agreement": "They agree on its sign, and span 0.54 eV (5% of ωB97M-V's).", "of_which_eV": {"zero-point": -0.16, "spin–orbit": -0.02}, "dissociation_energy_of_Ru(EtCp)Et⁺_into_these_in_ωB97M-V_eV": 4.4}, {"dissociative ionisation": "e⁻ + Ru(EtCp)Et → RuEt + EtCp⁺ + 2 e⁻", "eV": {"ωB97M-V": 12.18, "PBE0-D3(BJ)": 11.9, "r²SCAN-D4": 11.87, "B2GP-PLYP-D3(BJ)": 12.41}, "agreement": "They agree on its sign, and span 0.54 eV (4% of ωB97M-V's).", "of_which_eV": {"zero-point": -0.13, "spin–orbit": -0.03}, "dissociation_energy_of_Ru(EtCp)Et⁺_into_these_in_ωB97M-V_eV": 5.79}, {"dissociative attachment": "e⁻ + Ru(EtCp)Et → RuEt⁻ + EtCp", "eV": {"ωB97M-V": 3.57, "PBE0-D3(BJ)": 3.48, "r²SCAN-D4": 3.38, "B2GP-PLYP-D3(BJ)": 4.04}, "agreement": "They agree on its sign, and span 0.66 eV (18% of ωB97M-V's).", "of_which_eV": {"zero-point": -0.17, "spin–orbit": -0.03}, "dissociation_energy_of_Ru(EtCp)Et⁻_into_these_in_ωB97M-V_eV": 3.99}, {"dissociative attachment": "e⁻ + Ru(EtCp)Et → RuEt + EtCp⁻", "eV": {"ωB97M-V": 2.59, "PBE0-D3(BJ)": 2.47, "r²SCAN-D4": 2.54, "B2GP-PLYP-D3(BJ)": 2.87}, "agreement": "They agree on its sign, and span 0.40 eV (15% of ωB97M-V's).", "of_which_eV": {"zero-point": -0.18, "spin–orbit": -0.03}, "dissociation_energy_of_Ru(EtCp)Et⁻_into_these_in_ωB97M-V_eV": 3.0}, {"ion pair": "e⁻ + Ru(EtCp)Et → RuEt⁺ (rearranged) + EtCp⁻ + e⁻", "eV": {"ωB97M-V": 9.12, "PBE0-D3(BJ)": 9.17, "r²SCAN-D4": 9.29, "B2GP-PLYP-D3(BJ)": 9.59}, "agreement": "They agree on its sign, and span 0.47 eV (5% of ωB97M-V's).", "of_which_eV": {"zero-point": -0.18, "spin–orbit": -0.02}}]}, {"parts": [{"species": "Ru(EtCp)", "name": "(ethylcyclopentadienyl)ruthenium", "spins": {"Ru(EtCp)": "doublet", "Ru(EtCp)⁺": "singlet", "Ru(EtCp)⁻": "triplet"}, "in_ωB97M-V_eV": {"adiabatic ionisation energy": 5.52, "adiabatic electron affinity": 0.38}}, {"species": "C2H5", "name": "ethyl radical", "spins": {"C2H5": "doublet", "C2H5⁺": "singlet", "C2H5⁻": "singlet"}, "in_ωB97M-V_eV": {"adiabatic ionisation energy": 7.99, "adiabatic electron affinity": -0.24}}], "thresholds": [{"bond dissociation energy at 0 K": "Ru(EtCp)Et → Ru(EtCp) + C2H5", "eV": {"ωB97M-V": 3.13, "PBE0-D3(BJ)": 3.09, "r²SCAN-D4": 3.11, "B2GP-PLYP-D3(BJ)": 3.25}, "agreement": "They agree on its sign, and span 0.16 eV (5% of ωB97M-V's).", "of_which_eV": {"zero-point": -0.18, "spin–orbit": -0.02}}, {"dissociative ionisation": "e⁻ + Ru(EtCp)Et → Ru(EtCp)⁺ + C2H5 + 2 e⁻", "eV": {"ωB97M-V": 8.65, "PBE0-D3(BJ)": 8.59, "r²SCAN-D4": 8.62, "B2GP-PLYP-D3(BJ)": 8.63}, "agreement": "They agree on its sign, and span 0.06 eV (1% of ωB97M-V's).", "of_which_eV": {"zero-point": -0.1, "spin–orbit": 0.0}, "dissociation_energy_of_Ru(EtCp)Et⁺_into_these_in_ωB97M-V_eV": 2.26}, {"dissociative ionisation": "e⁻ + Ru(EtCp)Et → Ru(EtCp) + C2H5⁺ + 2 e⁻", "eV": {"ωB97M-V": 11.12, "PBE0-D3(BJ)": 11.26, "r²SCAN-D4": 11.4, "B2GP-PLYP-D3(BJ)": 11.34}, "agreement": "They agree on its sign, and span 0.28 eV (3% of ωB97M-V's).", "of_which_eV": {"zero-point": -0.14, "spin–orbit": -0.02}, "dissociation_energy_of_Ru(EtCp)Et⁺_into_these_in_ωB97M-V_eV": 4.73}, {"dissociative attachment": "e⁻ + Ru(EtCp)Et → Ru(EtCp)⁻ + C2H5", "eV": {"ωB97M-V": 2.75, "PBE0-D3(BJ)": 2.58, "r²SCAN-D4": 2.45, "B2GP-PLYP-D3(BJ)": 2.75}, "agreement": "They agree on its sign, and span 0.30 eV (11% of ωB97M-V's).", "of_which_eV": {"zero-point": -0.21, "spin–orbit": -0.03}, "dissociation_energy_of_Ru(EtCp)Et⁻_into_these_in_ωB97M-V_eV": 3.16}, {"dissociative attachment": "e⁻ + Ru(EtCp)Et → Ru(EtCp) + C2H5⁻", "eV": {"ωB97M-V": 3.37, "PBE0-D3(BJ)": 3.48, "r²SCAN-D4": 3.55, "B2GP-PLYP-D3(BJ)": 3.59}, "agreement": "They agree on its sign, and span 0.22 eV (7% of ωB97M-V's).", "of_which_eV": {"zero-point": -0.22, "spin–orbit": -0.02}, "dissociation_energy_of_Ru(EtCp)Et⁻_into_these_in_ωB97M-V_eV": 3.79}, {"ion pair": "e⁻ + Ru(EtCp)Et → Ru(EtCp)⁺ + C2H5⁻ + e⁻", "eV": {"ωB97M-V": 8.89, "PBE0-D3(BJ)": 8.98, "r²SCAN-D4": 9.06, "B2GP-PLYP-D3(BJ)": 8.97}, "agreement": "They agree on its sign, and span 0.17 eV (2% of ωB97M-V's).", "of_which_eV": {"zero-point": -0.14, "spin–orbit": 0.0}}]}], "notes": ["In ωB97M-V the lowest dissociative ionisation here is e⁻ + Ru(EtCp)Et → Ru(EtCp)⁺ + C2H5 + 2 e⁻, at 8.65 eV. It's the lowest in the other methods too.", "In ωB97M-V the lowest dissociative attachment here is e⁻ + Ru(EtCp)Et → RuEt + EtCp⁻, at 2.59 eV. Another is lower in r²SCAN-D4 and B2GP-PLYP-D3(BJ)."]}, "structures": [{"species": "Ru(EtCp)Et", "spin": "singlet", "spins_relaxed": ["singlet", "triplet", "quintet"], "starts_relaxed": {"by the learned potential": 50, "by DFT": 7}, "in_ωB97X-D3(BJ)": {"parts": [{"part": "Ru", "count": 1, "Hirshfeld_charge_e": 0.29}, {"part": "EtCp", "count": 1, "distances_Å": {"Ru–C": [2.088, 2.105, 2.132, 2.151, 2.216]}, "Hirshfeld_charge_e": -0.14}, {"part": "Et", "count": 1, "distances_Å": {"Ru–C": 2.051}, "Hirshfeld_charge_e": -0.15}], "angles_degrees": {"C–Ru–EtCp": [141]}, "zero_point_energy_eV": 5.605, "atoms_Å": "Ru 0.000 0.000 0.000; C 0.088 2.078 0.326; C 1.420 1.522 0.169; C 2.443 1.907 -0.863; C 1.850 2.333 -2.205; C 1.618 0.599 1.253; C 0.408 0.586 2.029; C -0.513 1.541 1.508; H -0.367 2.818 -0.333; H 3.057 2.730 -0.454; H 3.125 1.054 -1.008; H 1.233 1.527 -2.630; H 2.646 2.574 -2.927; H 1.216 3.227 -2.102; H 2.522 0.028 1.458; H 0.225 -0.057 2.892; H -1.496 1.780 1.908; C -0.760 -0.640 -2.077; C 0.562 -1.161 -1.595; H -1.326 0.018 -1.241; H -0.726 0.067 -2.918; H -1.533 -1.401 -2.261; H 0.537 -2.238 -1.355; H 1.445 -0.912 -2.196"}}, {"species": "Ru(EtCp)Et⁺", "spin": "doublet", "⟨S²⟩_in_ωB97M-V": 0.76, "spins_relaxed": ["doublet", "quartet"], "starts_relaxed": {"by the learned potential": 36, "by DFT": 4}, "in_ωB97X-D3(BJ)": {"parts": [{"part": "Ru", "count": 1, "Hirshfeld_charge_e": 0.52, "Hirshfeld_spin": 0.79}, {"part": "EtCp", "count": 1, "distances_Å": {"Ru–C": [2.112, 2.144, 2.188, 2.195, 2.277]}, "Hirshfeld_charge_e": 0.36, "Hirshfeld_spin": 0.1}, {"part": "Et", "count": 1, "distances_Å": {"Ru–C": 2.027}, "Hirshfeld_charge_e": 0.13, "Hirshfeld_spin": 0.1}], "angles_degrees": {"C–Ru–EtCp": [128]}, "zero_point_energy_eV": 5.639, "atoms_Å": "Ru 0.000 0.000 0.000; C 0.144 2.146 0.406; C 1.435 1.546 0.088; C 2.372 1.982 -1.003; C 1.702 2.657 -2.197; C 1.724 0.591 1.128; C 0.615 0.581 2.026; C -0.324 1.577 1.610; H -0.354 2.921 -0.173; H 3.084 2.684 -0.535; H 2.975 1.118 -1.322; H 0.955 2.004 -2.673; H 2.452 2.915 -2.958; H 1.199 3.592 -1.906; H 2.631 -0.008 1.215; H 0.507 -0.062 2.901; H -1.281 1.787 2.090; C -0.107 -0.696 -2.184; C 0.966 -1.218 -1.301; H -0.730 0.186 -1.648; H 0.229 -0.130 -3.062; H -0.896 -1.412 -2.449; H 0.837 -2.255 -0.948; H 2.004 -1.002 -1.573"}}, {"species": "Ru(EtCp)Et⁻", "spin": "doublet", "⟨S²⟩_in_ωB97M-V": 0.75, "spins_relaxed": ["doublet", "quartet"], "electronic_energies_of_other_low_spins_over_this_one_eV": {"quartet": {"ωB97M-V": 0.57, "PBE0-D3(BJ)": 0.59, "r²SCAN-D4": 0.66, "B2GP-PLYP-D3(BJ)": 0.85}}, "starts_relaxed": {"by the learned potential": 36, "by DFT": 4}, "in_ωB97X-D3(BJ)": {"parts": [{"part": "Ru", "count": 1, "Hirshfeld_charge_e": 0.11, "Hirshfeld_spin": 0.79}, {"part": "EtCp", "count": 1, "distances_Å": {"Ru–C": [2.156, 2.157, 2.224, 2.237, 2.254]}, "Hirshfeld_charge_e": -0.7, "Hirshfeld_spin": 0.12}, {"part": "Et", "count": 1, "distances_Å": {"Ru–C": 2.096}, "Hirshfeld_charge_e": -0.41, "Hirshfeld_spin": 0.09}], "angles_degrees": {"C–Ru–EtCp": [146]}, "zero_point_energy_eV": 5.489, "atoms_Å": "Ru 0.000 0.000 0.000; C 0.076 2.079 0.868; C 1.373 1.475 0.769; C 2.570 2.017 0.029; C 2.208 2.778 -1.246; C 1.389 0.306 1.620; C 0.086 0.173 2.216; C -0.725 1.240 1.716; H -0.251 3.000 0.384; H 3.160 2.677 0.698; H 3.223 1.166 -0.227; H 1.600 2.134 -1.898; H 3.111 3.102 -1.794; H 1.614 3.679 -1.018; H 2.263 -0.314 1.828; H -0.226 -0.589 2.931; H -1.770 1.416 1.977; C -0.930 -0.676 -1.969; C 0.567 -0.694 -1.894; H -1.475 -0.367 -0.920; H -1.367 0.054 -2.669; H -1.410 -1.657 -2.136; H 1.008 -1.704 -1.954; H 1.081 -0.018 -2.598"}}], "notes_on_the_results": {"doubts": ["One start of RuEt rearranged or fell apart, and ended 0.5 eV lower in the search's def2-SVP. The values are for the intact form.", "In ωB97M-V, RuEt⁻ is a mixture of spins (⟨S²⟩ is 2.23, against 2.00 for a pure triplet), and no energy is corrected for that.", "The methods disagree on the spin of EtCp⁺: the singlet is lower in ωB97M-V, by up to 0.08 eV. The relaxed EtCp⁺ is taken as the triplet in every method.", "The methods disagree on the spin of Ru(EtCp)⁻: the quintet is lower in ωB97M-V, by up to 0.06 eV. The relaxed Ru(EtCp)⁻ is taken as the triplet in every method."]}, "run_times": ["search over shapes, conformers and spins, with the learned potential OrbMol-v2, 2 runs (8 to 24 atoms): 22 to 131 s each on 4 vCPUs (AMD EPYC, Intel Xeon).", "ωB97X-D3(BJ) relaxations of a neutral species, with its vibrations, and its single points in four functionals and with spin–orbit coupling, and its ions at that structure, its Hartree–Fock orbitals and its dipole in small fields, in PySCF (24 atoms): 1,859 s on 16 vCPUs (AMD EPYC).", "search over the ions' shapes, conformers and spins, with the learned potential OrbMol-v2, 5 runs (7 to 24 atoms): 35 to 233 s each on 4 vCPUs (AMD EPYC).", "ωB97X-D3(BJ) relaxations of a cation, with its vibrations, and its single points in four functionals and with spin–orbit coupling, in PySCF (24 atoms): 1,650 s on 16 vCPUs (AMD EPYC).", "ωB97X-D3(BJ) relaxations of an anion, with its vibrations, and its single points in four functionals and with spin–orbit coupling, in PySCF (24 atoms): 1,839 s on 16 vCPUs (AMD EPYC).", "ωB97X-D3(BJ) relaxations of a neutral species, with its vibrations, and its single points in four functionals and with spin–orbit coupling, and its ions at that structure, its Hartree–Fock orbitals and its dipole in small fields, in PySCF, 2 runs (7 to 8 atoms): 108 to 1,005 s each on 4 vCPUs (AMD EPYC, Intel Xeon).", "ωB97X-D3(BJ) relaxations of a cation, with its vibrations, and its single points in four functionals and with spin–orbit coupling, in PySCF, 2 runs (7 to 8 atoms): 83 to 673 s each on 4 vCPUs (AMD EPYC).", "ωB97X-D3(BJ) relaxations of an anion, with its vibrations, and its single points in four functionals and with spin–orbit coupling, in PySCF, 2 runs (7 to 8 atoms): 101 to 1,152 s each on 4 vCPUs (Intel Xeon).", "ωB97X-D3(BJ) relaxations of a neutral species, with its vibrations, and its single points in four functionals and with spin–orbit coupling, and its ions at that structure, its Hartree–Fock orbitals and its dipole in small fields, in PySCF, 2 runs (16 to 17 atoms): 939 to 1,880 s each on 8 vCPUs (AMD EPYC).", "ωB97X-D3(BJ) relaxations of a cation, with its vibrations, and its single points in four functionals and with spin–orbit coupling, in PySCF, 2 runs (16 to 17 atoms): 622 to 676 s each on 8 vCPUs (AMD EPYC).", "ωB97X-D3(BJ) relaxations of an anion, with its vibrations, and its single points in four functionals and with spin–orbit coupling, in PySCF, 2 runs (16 to 17 atoms): 391 to 2,402 s each on 8 vCPUs (AMD EPYC, Intel Xeon)."]}